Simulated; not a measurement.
{"formula": "CrPd12Zn3", "space_group": "P4/mmm", "property": "Bader charges", "method": {"name": "r²SCAN, with Bader's analysis of the density", "program": "our DFT code", "known_error": "In our tests on over 100 crystals, our DFT code's and VASP's mean charges of an element differed by 0.01 e in the median, and by about 0.3 e at most, in perchlorates, where our DFT code's match a calculation with all the electrons."}, "notes": ["Sites are numbered by element in the order of the structure's list, and are given only where an element's atoms differ by 0.05 e or more.", "A Bader charge is not an oxidation state: in a salt it's usually smaller, and in an alloy it also counts how the atoms share the space.", "Our own script averages the atoms' charges, and gives any maximum of the density on a bond between two like atoms of a non-metal or metalloid to those atoms.", "Electrons between the atoms, as in an electride, count as an atom's unless the density has a maximum there.", "The remaining notes are on the crystal's structure and ground state.", "r²SCAN puts the magnetic metals Cr, Fe and Co too low in energy beside many of their compounds, so one that has been made can seem unstable, most of all where that element is among its competing phases.", "r²SCAN can give a metal moments that are too large, or that the real one lacks, and can choose the wrong order."], "values": {"mean_charges_e": {"Cr": 1.04, "Pd": -0.23, "Zn": 0.57}, "charges_of_unlike_sites_e": {"Pd1": -0.34, "Pd2": -0.19, "Pd3": -0.2, "Pd4": -0.26, "Pd5": -0.2}, "mean_basin_volumes_Å3": {"Cr": 10.6, "Pd": 15.7, "Zn": 11.2}}, "structure": {"cell": {"a": 3.867, "c": 15.585}, "sites": [["Cr", "1a", 0, 0, 0], ["Pd", "1c", 0.5, 0.5, 0], ["Pd", "1d", 0.5, 0.5, 0.5], ["Pd", "2h", 0.5, 0.5, 0.2497], ["Pd", "4i", 0, 0.5, 0.1253], ["Pd", "4i", 0, 0.5, 0.3753], ["Zn", "1b", 0, 0, 0.5], ["Zn", "2g", 0, 0, 0.2519]], "relaxed_in": "r²SCAN", "starting_structure": "a calculated one from the Alexandria database"}, "ground_state": {"method": "r²SCAN", "program": "our DFT code", "energy_above_hull_meV_per_atom": 32, "magnetic_order": "antiferromagnetic"}, "run_times": {"this_property": ["Our DFT code, r²SCAN single point with Bader charges (32 atoms, 384 k-points, spin-polarised): 92 s on 16 vCPUs (AMD EPYC)."]}}